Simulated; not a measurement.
{"series": "Capture at the (-1/-2) level of Al on an anion's site, in several hosts", "what_changes": "the host", "about": "These values are gathered from the members' own records, and the series may have further members that aren't given here. A pair of members is compared in the methods that have both. The methods disagree on it if two put it in opposite orders, each by more than any stated margin, and it's otherwise too close to tell if one is within that margin. Signs are counted likewise. A percentage is null where the mean size is within the margin. Agreement between methods doesn't show that they're right.", "quantities": [{"quantity": "the level above the valence band, in eV", "methods_and_checks": ["DFT, in supercells of 120 to 224 sites, with the screened hybrid HSE06, r²SCAN with 1/ε∞ of exact exchange (DD-r²SCAN), the middle-range hybrid HISS and plain r²SCAN. Each has its own band edges and its own curves, along the line between the two charges' minima. A small v is a vacancy. HSE06's levels passed their lab check, missing 55 measured ones, mostly in Si, Ge and GaN, by 0.13 eV on average (10% of the gap), while HISS's and r²SCAN's failed it. HSE06's differences within a host missed by 0.14 eV, nearly their own mean size, its only three in oxides were about 0.4 eV too shallow, and no gate oxide or silicon nitride was checked."], "members": [{"member": "Al_As in zinc-blende AlAs", "note": "Its own record has further notes.", "HSE06": 1.59, "DD-r²SCAN": 1.75, "HISS": 1.85, "r²SCAN": 1.44}, {"member": "Al_N in wurtzite AlN", "HSE06": 4.67, "DD-r²SCAN": 5.28, "HISS": 5.25, "r²SCAN": 4.17}], "agreement": {"margin": 0.03, "all methods": {"on_each_member's_sign": {"agree": 2, "disagree": 0}, "on_each_pair's_order": {"agree": 1, "disagree": 0}}, "DD-r²SCAN against HSE06": {"on_each_member's_sign": {"agree": 2, "disagree": 0}, "on_each_pair's_order": {"agree": 1, "disagree": 0}, "mean_difference": 0.385, "mean_absolute_difference_as_percent_of_the_mean_size": 12.3, "mean_absolute_difference_in_changes_between_members_as_percent_of_their_mean_size": 14.6}, "HISS against HSE06": {"on_each_member's_sign": {"agree": 2, "disagree": 0}, "on_each_pair's_order": {"agree": 1, "disagree": 0}, "mean_difference": 0.42, "mean_absolute_difference_as_percent_of_the_mean_size": 13.4, "mean_absolute_difference_in_changes_between_members_as_percent_of_their_mean_size": 10.4}, "r²SCAN against HSE06": {"on_each_member's_sign": {"agree": 2, "disagree": 0}, "on_each_pair's_order": {"agree": 1, "disagree": 0}, "mean_difference": -0.325, "mean_absolute_difference_as_percent_of_the_mean_size": 10.4, "mean_absolute_difference_in_changes_between_members_as_percent_of_their_mean_size": 11.4}}}, {"quantity": "the mean of the two charges' relaxation energies, in eV", "methods_and_checks": ["DFT, in supercells of 120 to 224 sites, with the screened hybrid HSE06, r²SCAN with 1/ε∞ of exact exchange (DD-r²SCAN), the middle-range hybrid HISS and plain r²SCAN. Each has its own band edges and its own curves, along the line between the two charges' minima. A small v is a vacancy. These missed their lab check: 20 in HSE06, mostly in GaN, were too large by 0.17 eV on average (53% of their mean), as an offset and not a factor, though changes within a host were good to 28%."], "members": [{"member": "Al_As in zinc-blende AlAs", "note": "Its own record has further notes.", "HSE06": 0.27, "DD-r²SCAN": 0.28, "HISS": 0.31, "r²SCAN": 0.23}, {"member": "Al_N in wurtzite AlN", "HSE06": 0.66, "DD-r²SCAN": 0.69, "HISS": 0.71, "r²SCAN": 0.65}], "agreement": {"margin": 0.03, "all methods": {"on_each_member's_sign": {"agree": 2, "disagree": 0}, "on_each_pair's_order": {"agree": 1, "disagree": 0}}, "DD-r²SCAN against HSE06": {"on_each_member's_sign": {"agree": 2, "disagree": 0}, "on_each_pair's_order": {"agree": 1, "disagree": 0}, "mean_difference": 0.02, "mean_absolute_difference_as_percent_of_the_mean_size": 4.3, "mean_absolute_difference_in_changes_between_members_as_percent_of_their_mean_size": 5.1}, "HISS against HSE06": {"on_each_member's_sign": {"agree": 2, "disagree": 0}, "on_each_pair's_order": {"agree": 1, "disagree": 0}, "mean_difference": 0.045, "mean_absolute_difference_as_percent_of_the_mean_size": 9.7, "mean_absolute_difference_in_changes_between_members_as_percent_of_their_mean_size": 2.6}, "r²SCAN against HSE06": {"on_each_member's_sign": {"agree": 2, "disagree": 0}, "on_each_pair's_order": {"agree": 1, "disagree": 0}, "mean_difference": -0.025, "mean_absolute_difference_as_percent_of_the_mean_size": 5.4, "mean_absolute_difference_in_changes_between_members_as_percent_of_their_mean_size": 7.7}}}, {"quantity": "the classical barrier to capturing an electron, in eV, where the level is in the gap and the curves give one under 2.5", "methods_and_checks": ["DFT, in supercells of 120 to 224 sites, with the screened hybrid HSE06, r²SCAN with 1/ε∞ of exact exchange (DD-r²SCAN), the middle-range hybrid HISS and plain r²SCAN. Each has its own band edges and its own curves, along the line between the two charges' minima. A small v is a vacancy. These missed their lab check: half of 16 in HSE06 were 0.12 to 2.3 eV where the measured activation energy is under 0.09, so a high one doesn't show that the real capture is slow."], "members": [{"member": "Al_As in zinc-blende AlAs", "note": "Its own record has further notes.", "HSE06": 0.04, "DD-r²SCAN": 0.09, "HISS": 0.03, "r²SCAN": 0.03}, {"member": "Al_N in wurtzite AlN", "HSE06": 0.03, "r²SCAN": 0.0}]}]}